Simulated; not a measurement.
{"formula": "Ti2FeRu", "space_group": "Fm-3m", "property": "Mössbauer parameters", "of": {"nucleus": "57Fe"}, "method": {"name": "r²SCAN", "program": "dft", "known_error": "In our tests its isomer shifts missed 37 measured ones by 0.07 mm/s on average, and its splittings were typically a quarter off, but far more in FeSi, FeP and FeSe and where d orbitals are nearly degenerate."}, "notes": ["The parameters are for atoms at rest. Velocities are for the γ ray of 14.41 keV.", "The isomer shift is against α-iron, at room temperature, from the density at the nucleus by a straight line that is fitted to the measured shifts of 37 sites.", "The remaining notes are on the crystal's structure and ground state.", "r²SCAN puts the magnetic metals Cr, Fe and Co too low in energy beside many of their compounds, so one that has been made can seem unstable, most of all where that element is among its competing phases."], "structure": {"cell": {"a": 6.016}, "sites": [["Ti", "8c", 0.25, 0.25, 0.25], ["Fe", "4a", 0, 0, 0], ["Ru", "4b", 0.5, 0.5, 0.5]], "relaxed_in": "r²SCAN", "starting_structure": "a calculated one from the Alexandria database"}, "values": {"sites": {"Fe": {"isomer_shift_mm_per_s": -0.11, "quadrupole_splitting_mm_per_s": 0}}}, "ground_state": {"method": "r²SCAN", "program": "dft", "energy_above_hull_meV_per_atom": 21, "magnetic_order": "none"}, "notes_on_the_results": {"notes": ["By Löwdin's projections, Fe's d orbitals hold 6.98 electrons. These counts move charge from anions to cations, so they compare only between sites with like neighbours, and to about 0.03 electron."]}, "run_times": {"this_property": ["r²SCAN single point with electric field gradients, 2 runs (4 atoms): 10 s (19×19×19 k-mesh) and 20 s (26×26×26 k-mesh) on 4 vCPUs (AMD EPYC).", "r²SCAN single point (4 atoms, 16×16×16 k-mesh): 13 s on 4 vCPUs (AMD EPYC).", "Together these used 2.9 vCPU-minutes."]}}